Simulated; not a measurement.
{"film": "amorphous In–Ga oxide (In:Ga = 2:1)", "defect": "a proton", "series": "Protons in whole cells of amorphous In–Ga–Zn oxides, from film to film", "method": "Plane-wave PAW DFT in our DFT code, at the one k-point (¼, ¼, ¼) and at the film's own fixed lattice. r²SCAN found the structures, with the middle of a smooth cutoff at 330 eV in the searches and then at 540 eV. HSE06, DD-PBE0 and HISS are single points at those structures, at 510 eV. DD-PBE0 has 1/ε∞ = 0.259 of exact exchange, by the film's calculated ε∞, and HISS is a double range-separated hybrid. An even number of electrons was relaxed without spin, and then tested for a lower magnetic state in r²SCAN, but not in the hybrids. \"HSE06, relaxed\" has each structure converged again in HSE06. The search alone was at the k-point (½, ½, ½). A site is named by the metals about its O in the perfect film. The proton was relaxed from three starts on every O, and from more on the lower ones, with no anneal of the film. The hydride was relaxed in holes throughout the cell, and again about the lowest. A minimum or a hop wasn't kept if its atoms that move over 0.5 Å are 20 or more, and form a chain across the cell, and so join their own images. A glass can relax for good when it's disturbed. So at low or limiting minima the defect was undone and the film relaxed, and any gain of over 0.05 eV was added back there, and at each minimum that is nearer to that film than to the first. That test can miss a gain, so a low site may still owe some of its depth to one. It can also find a gain that a form hadn't taken, which puts that form too high. At −1, H was also searched throughout the cell as a hydroxyl beside two electrons that metals trap, mostly by drawing two metals together as the O between them made way. That search was at (¼, ¼, ¼), and passed over any form whose undoing left the glass itself lower. Each such form has its own correction for images. It had no hops, so how fast it arises is unknown. The table's energies are r²SCAN single points at 540 eV on the search's structures. An O's lowest minimum may also be one that the search for hops came upon, and the low sites were searched hardest. The cell's lowest were relaxed again at 540 eV. A linear fit of ours, of the hybrids' energies to interatomic distances, then picked any further minima of charge +1 that a hybrid might put under the lowest, and up to three of those were converged too. One was passed over if it lay in another relaxed film, or if its own or a neighbour's undoing showed a gain in r²SCAN, or by that fit one of over half its depth in a hybrid. No value is the fit's. A formation energy has the Fermi level at the same method's conduction edge, with the atoms at rest, counts O from ½O₂ and H from ½H₂, and has Kumagai and Oba's correction for a charge's images, as the mean over the cell's converged structures at that charge. The level is the Fermi level at which the lowest forms that were found at the two charges tie, wherever they lie in the cell. It's counted from that edge, so one in the gap is negative. Lengths, charges and harmonic wavenumbers are r²SCAN's. In, Ga and Zn count as bonded to O within 2.65, 2.35 and 2.5 Å, and to H within 2.45, 2.2 and 2.25. A bond to O is broken or made if it passes that by 0.15 Å on both sides.", "film's_making": "The film is modelled by 8 cubic, periodic and stoichiometric cells of 180 atoms, with no surface and no hydrogen of their own. A learned potential cooled each from a melt, at 10 K/ps from 1,900 to 700 K, at no pressure. r²SCAN relaxed the cells to zero pressure, though a cube keeps a shear stress of about 1 GPa, and aged them: it put a vacancy (neutral, and +2) or a proton at each O, or a hydride beside each metal atom, relaxed, undid that and relaxed again, and kept any form that was over 0.04 eV lower with no O–O or metal–metal bond. A wider search can still find lower ones. A sputtered or ALD film isn't made so, and its structure may differ.", "known_errors": "In six cells of different compositions, r²SCAN's search for the proton went on with more starts at every O and about 70% more hops, which lowered the lowest site in one, by 0.06 eV. An anneal by a learned potential, of 32 ps at up to 900 K, then led to a deeper site in two, by 0.12 and 0.18 eV (9 and 15% of the long-range barrier), or in all six, by up to 0.5, if changes that span the cell count. None of those cells was of lowered density. Some of a site's depth in a hybrid may be a gain of the film's that r²SCAN lacks. The remaining tests were of defects at single sites in such films. Forms in five compositions were relaxed again in cells eight times as large, in r²SCAN at the lower cutoff and with no new search. Some bare vacancies then gave their electrons to the band, and fell by 0.4 to 1.5 eV (30% of r²SCAN's gap or more), so the small cell can hold forms that a film wouldn't. They were all three neutral ones whose filled level lay within 0.3 eV of the conduction edge, three of 13 from there to 0.7, and seven of nine at +1 within 0.6, but none of 13 deeper forms. With electrons kept at the defect, 39 levels moved by 0.05 eV (root mean square; 4% of that gap), and 81 formation energies by 0.06, but 20 others, in which more than five atoms move over 0.5 Å, by 0.18 (15%). At the same structures, 16 r²SCAN levels differed in VASP by 0.04 eV, and 40 formation energies by 0.07 (root mean squares; 3 and 5% of the gap). From each method's conduction edge, 29 levels lay on average 0.57 eV higher in r²SCAN than in the RPA with G₀W₀'s edge, and 0.40 higher in HSE06 (19 and 14% of G₀W₀'s gap). DD-PBE0's and HISS's differed from the RPA's by 2 and 5% of it (root mean squares), though their gaps are 17% wider. Those tests were made before the hydroxyl was searched at −1. With about twice the starts its energy stayed within 0.05 eV at 17 of 24 sites, fell at six, by up to 0.3 eV (about 25% of r²SCAN's gap), and rose at one, by 0.4. A site then also starts from the whole cell's other minima, which lowered about one in eight, by a median of 0.3 eV and up to 1.2. Others may be missed by as much. In cells eight times as large, 20 forms with two electrons trapped beside one H were relaxed again too. Five of the nine whose filled level lay over r²SCAN's conduction edge or within 0.3 eV of it gave them to the band, but none of 11 deeper ones. With their electrons kept, their levels moved by 0.05 eV (root mean square; 3% of r²SCAN's gap). With the hydroxyl, 13 r²SCAN levels differed in VASP by 0.02 eV (2% of the gap), and 11 lay on average 0.57 eV over the RPA's, HSE06's 0.36 over, DD-PBE0's 0.04 under and HISS's 0.06 over (19, 12, 1 and 2% of G₀W₀'s gap). The correction for images puts its whole charge at the H, which by a model of two point charges lowers its level by about 0.02 eV.", "lab_check": "We found no measured thermodynamic level or formation energy of this defect in an amorphous film, so those and their trends with composition are unchecked. r²SCAN and HSE06 make H a shallow donor in crystalline ZnO, In₂O₃ and β-Ga₂O₃, as H or muonium is observed to be, while DD-PBE0 and HISS put its (+1/−1) level 0.3 eV under β-Ga₂O₃'s conduction edge. In dense amorphous InGaZnO₄ each method makes the lowest H⁺ stabler than the lowest H⁻ up to the conduction edge, in all eight cells, and in HSE06 no neutral atom was stable at any of 58 sites, as measured carriers and muons imply. A hydroxyl beside two trapped electrons, which was searched after that check, is stabler than the cell's lowest H⁺ at the edge in one of them in DD-PBE0 and HISS, and in none in r²SCAN or HSE06. With no bar set, H⁻'s filled level there (at the 50 or so sites where it stood out from the valence band) was on average 27% shallower in HSE06 than a measured state that grows with H but may be OH's, and 3 to 6% deeper in HISS and DD-PBE0. Five of hydrogen's harmonic wavenumbers in crystalline ZnO and In₂O₃ were 5.3% from measured ones in r²SCAN (root mean square, with the stretches' anharmonicity taken out), which just misses our bar of 5%. HSE06's gap of amorphous InGaZnO₄ is 21% under measured ones, and DD-PBE0's and HISS's are 8 to 9% over.", "cell": {"name": "cell 1", "atoms": "In48 Ga24 O108", "side_Å": 13.25, "film's_density_g/cm³": 6.44, "defects_per_cm³": "4e+20"}, "table_in_r²SCAN": {"columns": "the O and its metals; and at its lowest minimum, H's distances to that O and to the next in Å, the furthest move of an atom of the film in Å, and the energy. Energies are in eV, over the table's lowest.", "rows": ["72 In3Ga 0.984 1.86 0.5 0.95", "73 In2Ga 0.989 1.97 0.4 1.19", "74 In2Ga 0.989 1.77 0.4 0.51", "75 In3Ga 1.003 1.67 0.7 1.45", "76 In4 0.969 2.23 1.1 1.07", "77 In3 0.975 2.29 0.3 0.69", "78 In3 1.007 1.60 0.9 0.60", "79 In4 0.995 1.60 0.4 0.72", "80 In2Ga 0.973 2.24 1.1 0.38", "81 In2Ga2 1.015 1.61 0.5 1.11", "82 In2Ga 1.013 1.65 0.3 1.10", "83 In3Ga 1.039 1.42 0.7 1.31", "84 InGa2 1.018 1.71 0.5 1.22", "85 In3Ga 0.980 1.99 0.4 1.51", "86 In3 0.969 2.26 0.8 0.97", "87 In4 0.965 2.28 0.9 0.99", "88 In4 1.013 1.55 1.2 0.48", "90 In4 1.014 1.55 0.4 1.01", "92 In2Ga 0.992 1.83 0.5 1.69", "93 In3Ga 0.991 1.72 0.7 1.02", "94 In3 1.000 1.66 0.9 0.45", "95 InGa2 1.012 1.64 0.2 1.57", "96 In4 0.986 1.95 0.6 0.72", "97 In2Ga 0.979 2.03 1.4 1.16", "98 InGa2 1.002 1.79 0.9 0.95", "99 In2Ga 1.050 1.49 1.0 0.68", "100 In4 1.005 1.71 0.3 1.43", "101 In3Ga 0.993 1.67 0.6 1.26", "102 In2Ga 0.973 2.08 1.1 0.57", "103 In4 0.993 1.63 0.6 1.36", "105 In2Ga 1.035 1.47 1.2 0.58", "106 InGa2 1.006 1.66 0.8 0.54", "107 In2Ga 0.977 2.22 0.2 0.43", "108 In2Ga 0.979 2.14 0.3 0.93", "109 In2Ga 0.984 2.12 0.3 0.44", "110 InGa2 0.996 1.71 0.6 1.01", "111 In2Ga 0.977 2.12 0.4 0.98", "112 In2Ga 0.974 2.13 0.2 0.69", "113 In2Ga 1.055 1.43 1.1 0.62", "114 In2Ga 0.969 2.22 0.4 0.84", "115 In3 0.975 2.14 0.4 0.77", "116 InGa2 0.996 1.71 0.2 1.56", "117 In2Ga 0.995 1.75 0.3 0.64", "118 InGa2 0.973 2.25 0.9 0.00", "119 In2Ga 0.973 2.28 0.5 0.23", "120 In2Ga2 1.015 1.55 1.0 1.42", "121 In4 0.984 1.85 0.7 1.16", "122 In3Ga 0.976 1.85 0.7 0.78", "123 In3Ga 0.975 2.24 0.6 1.05", "124 In3Ga 1.025 1.54 1.3 1.00", "125 InGa2 0.972 2.15 0.2 0.75", "126 In3 1.030 1.51 0.8 0.25", "127 In4 0.981 2.00 0.8 1.43", "128 In2Ga 0.989 1.94 0.4 0.84", "129 In2Ga 0.973 2.49 0.3 1.20", "130 In3 0.984 2.17 0.3 1.09", "131 InGa2 0.979 2.02 0.3 1.48", "132 InGa2 0.993 1.83 0.5 1.71", "133 In3Ga 0.974 2.30 1.0 1.08", "134 In3Ga 1.007 1.62 0.4 1.28", "135 In2Ga 1.004 1.53 0.8 0.76", "136 In3Ga 0.989 1.86 0.9 1.08", "137 In4 0.982 2.18 0.3 1.33", "138 In4 0.979 1.84 0.6 1.17", "139 In3 0.986 1.80 1.1 0.26", "140 In4 0.994 1.73 0.4 1.03", "141 In4 0.999 1.76 0.6 1.02", "142 In2Ga 1.056 1.44 0.7 0.58", "143 In3Ga 1.003 1.61 0.6 0.74", "144 In2Ga 0.990 1.77 0.5 0.37", "146 In2Ga2 0.985 1.92 0.6 1.27", "147 In2Ga2 0.980 1.95 0.9 0.77", "148 In4 0.974 2.05 0.6 0.69", "149 In3 0.970 2.37 0.7 1.23", "150 In4 1.005 1.67 1.0 1.14", "151 Ga3 0.989 2.01 0.5 1.43", "152 In2Ga 0.981 2.06 0.5 0.76", "153 In2Ga 0.970 2.57 0.2 0.89", "154 InGa2 0.991 1.76 0.8 0.40", "155 In2Ga2 1.021 1.46 0.7 0.98", "156 In2Ga 0.997 1.96 0.5 0.79", "157 In2Ga2 0.977 2.26 0.6 1.89", "158 InGa3 0.980 1.90 0.6 1.84", "159 In2Ga 1.024 1.47 0.8 0.80", "160 InGa3 1.031 1.58 0.6 1.73", "161 In4 0.970 2.52 1.2 0.99", "162 In2Ga 0.986 1.78 0.5 1.04", "163 InGa2 0.970 2.22 0.9 0.88", "164 In4 1.046 1.48 0.5 1.54", "165 In4 1.022 1.49 0.5 0.90", "166 In3 0.988 1.87 0.3 0.78", "167 In2Ga 0.978 1.99 0.4 0.81", "168 In4 0.977 2.08 0.4 1.25", "169 In2Ga 0.969 2.24 0.3 0.33", "170 InGa2 0.978 1.81 0.9 0.87", "171 In2Ga2 1.021 1.58 1.2 1.04", "172 In2Ga2 0.996 1.61 0.6 1.12", "173 In2Ga 0.993 1.72 0.3 1.24", "174 In3Ga 0.995 1.68 0.9 0.95", "175 In3Ga 1.011 1.59 0.4 1.51", "176 In2Ga 1.002 1.72 0.4 0.70", "177 In3Ga 0.994 1.73 0.5 1.06", "178 In3Ga 0.991 1.74 0.6 1.32", "179 In2Ga 0.979 1.90 0.8 0.79"], "mean_eV": 0.97, "standard_deviation_eV": 0.38, "mean_by_metals_eV": {"In3": "0.71 at 10 sites", "In2Ga": "0.78 at 33 sites", "InGa2": "0.99 at 13 sites", "In4": "1.07 at 20 sites", "In3Ga": "1.14 at 17 sites", "In2Ga2": "1.20 at 8 sites"}}, "O_on_which_no_minimum_was_kept": {"In2Ga": 2, "In2Ga2": 1, "In3": 1}, "cell's_gap_eV": {"r²SCAN": 1.44, "HSE06": 2.44, "DD-PBE0": 3.22, "HISS": 3.4, "HSE06, relaxed": 2.55}, "lowest_at_charge_+1": [{"site": "O 118 (InGa2)", "its_metals_in_the_perfect_film_(and_how_many_O_each_has)": "Ga at 1.89 Å (5 O), Ga at 1.90 Å (4 O), In at 2.18 Å (5 O)", "hydrogen_is": "a hydroxyl", "hydrogen": [{"nearest_O_Å": 0.973, "next_O_Å": 2.26, "between_those_O_Å": 2.96, "nearest_O's_metals": "Ga at 1.91 Å (5 O), In at 2.31 Å (6 O)", "Bader_charge_e": 0.6}], "H's_wavenumbers_cm⁻¹": [3623, 1071, 569], "film's_change": {"furthest_move": "Ga by 0.89 Å", "move_over_0.5_Å": "1 Ga", "bonds_broken": "1 Ga–O", "bonds_made": "1 Ga–O"}, "atoms_within_3.5_Å_xyz": "H 0.00 0.00 0.00; O -0.21 0.94 -0.12; O 1.41 -1.29 -1.19; O 0.29 -1.67 1.60; Ga 1.14 1.91 0.82; O -2.19 -1.06 -0.53; In -2.45 0.99 -0.68; Ga 1.29 -0.01 -2.50; O 2.63 0.70 0.89; Ga 2.93 -0.71 -0.23; O 0.46 1.57 2.60; O 1.81 1.69 -1.89; In -1.95 -2.15 1.31; In -0.26 -0.33 3.16; O -2.19 -0.37 2.37", "formation_energy_eV": {"r²SCAN": -1.53, "HSE06": -1.33, "DD-PBE0": -1.0, "HISS": -0.94, "HSE06, relaxed": -1.27}}, {"site": "O 119 (In2Ga)", "its_metals_in_the_perfect_film_(and_how_many_O_each_has)": "Ga at 1.83 Å (5 O), In at 2.07 Å (6 O), In at 2.30 Å (6 O)", "hydrogen_is": "a hydroxyl", "hydrogen": [{"nearest_O_Å": 0.973, "next_O_Å": 2.28, "between_those_O_Å": 3.13, "nearest_O's_metals": "Ga at 1.87 Å (5 O), In at 2.15 Å (6 O)", "Bader_charge_e": 0.62}], "H's_wavenumbers_cm⁻¹": [3621, 965, 554], "film's_change": {"furthest_move": "O by 0.54 Å", "move_over_0.5_Å": "1 O", "bonds_broken": "1 In–O"}, "atoms_within_3.5_Å_xyz": "H 0.00 0.00 0.00; O -0.47 -0.75 -0.41; O 0.64 2.18 -0.25; Ga -0.98 -0.32 -2.15; O 0.68 0.86 2.39; O 2.63 0.13 -0.21; In -0.35 -2.75 0.37; In 2.18 1.59 1.13; O -0.37 1.40 -2.72; O -0.51 -1.93 2.35; O -2.20 1.85 1.22; O -2.68 0.57 -1.60; Ga 0.87 -0.86 2.94; Ga 1.38 2.28 -1.93; In -3.36 0.29 0.38; O 1.80 -2.82 0.65; Ga 3.08 -1.57 0.25; O 0.45 -1.13 -3.28", "formation_energy_eV": {"r²SCAN": -1.3, "HSE06": -1.16, "DD-PBE0": -0.83, "HISS": -0.82, "HSE06, relaxed": -1.09}}], "lowest_H⁻_at_charge_−1,_from_181_starts": [{"hydrogen_is": "H on metal", "hydrogen": [{"nearest_O_Å": 2.453, "its_metals": "Ga at 1.60 Å (4 O)", "Bader_charge_e": -0.44}], "H's_wavenumbers_cm⁻¹": [1728, 843, 559], "film's_change": {"furthest_move": "O by 0.35 Å"}, "atoms_within_3.5_Å_xyz": "H 0.00 0.00 0.00; Ga -0.75 0.77 1.19; O -2.04 -0.72 1.16; O 0.92 -0.73 -2.25; O 0.67 2.22 1.10; O 0.75 -2.49 0.87; In -1.29 -2.43 0.39; In 2.13 -1.67 -0.72; In 0.30 1.22 -2.55; O -0.21 0.37 2.97; O 2.41 -0.09 1.83; O -1.80 0.73 -2.34; O -2.06 2.10 1.19; In 1.03 -1.30 2.79; O 0.03 2.96 -1.45; O -1.53 -2.54 -1.68", "formation_energy_eV": {"r²SCAN": 1.24, "HSE06": 1.12, "DD-PBE0": 0.77, "HISS": 0.69, "HSE06, relaxed": 1.09}}, {"hydrogen_is": "H on metal", "hydrogen": [{"nearest_O_Å": 2.638, "its_metals": "In at 1.88 Å (4 O), In at 1.92 Å (4 O)", "Bader_charge_e": -0.45}], "H's_wavenumbers_cm⁻¹": [1562, 792, 606], "film's_change": {"furthest_move": "O by 1.63 Å", "move_over_0.5_Å": "3 O", "bonds_broken": "2 In–O", "bonds_made": "1 In–O and 1 Ga–O"}, "atoms_within_3.5_Å_xyz": "H 0.00 0.00 0.00; In -1.42 1.22 -0.12; In 1.60 -0.82 0.68; O 0.06 -2.09 1.61; O 2.35 1.15 0.66; O 0.13 2.70 0.09; O -1.04 -2.12 -1.32; O -2.61 -0.09 1.02; In -1.87 -2.05 0.57; O 1.47 0.36 -2.46; In 1.72 2.09 -1.25; O -1.77 1.06 -2.21; O 2.11 -2.11 -0.84; O -0.20 0.74 3.06; In 0.93 2.31 2.16", "formation_energy_eV": {"r²SCAN": 1.29, "HSE06": 1.19, "DD-PBE0": 0.84, "HISS": 0.83, "HSE06, relaxed": 1.16}}], "level_(+1/−1)_with_H⁻_alone_at_−1,_from_the_conduction_edge_eV": {"r²SCAN": 1.38, "HSE06": 1.22, "DD-PBE0": 0.88, "HISS": 0.82, "HSE06, relaxed": 1.18}, "methods_agree_on_its_sign": true, "lowest_hydroxyls_beside_two_trapped_electrons_at_charge_−1,_from_393_starts": [{"hydrogen_is": "a hydroxyl", "hydrogen": [{"nearest_O_Å": 1.021, "next_O_Å": 1.44, "between_those_O_Å": 2.45, "nearest_O's_metals": "In at 2.18 Å (6 O), In at 2.19 Å (7 O), In at 2.25 Å (6 O)", "Bader_charge_e": 0.64}], "trapped_electrons": {"of_the_highest_filled_level": "Ga with 3 O has 19% (and gains 0.60 e), In with 4 O has 17% (and gains 0.56 e)", "closest_of_those_metals": "Ga–In at 2.65 Å, against 3.34 in the perfect film"}, "H's_wavenumbers_cm⁻¹": [2578, 1174, 1153], "film's_change": {"furthest_move": "O by 1.74 Å", "move_over_0.5_Å": "2 O and 1 Ga", "bonds_broken": "1 In–O and 1 Ga–O", "bonds_made": "3 In–O"}, "atoms_within_3.5_Å_xyz": "H 0.00 0.00 0.00; O 0.75 -0.67 0.19; O -1.21 0.78 -0.13; Ga -1.61 0.90 1.72; In -0.06 -2.68 -0.06; O -0.41 -0.16 2.73; Ga -2.44 -0.24 -1.34; O -2.10 -1.82 -0.32; In 1.60 -0.86 2.19; In 2.57 -0.82 -1.12; In -0.97 2.63 -1.17; O -1.26 -0.52 -2.81; O 2.00 0.76 -2.33; O 1.24 -2.37 -1.75; O 0.89 3.08 -0.03; O 2.58 1.11 2.08", "formation_energy_eV": {"r²SCAN": 0.4, "HSE06": 0.23, "DD-PBE0": -0.1, "HISS": 0.0, "HSE06, relaxed": 0.22}}, {"hydrogen_is": "a hydroxyl", "hydrogen": [{"nearest_O_Å": 0.98, "next_O_Å": 1.8, "between_those_O_Å": 2.68, "nearest_O's_metals": "In at 2.18 Å (5 O), In at 2.21 Å (4 O), In at 2.44 Å (6 O)", "Bader_charge_e": 0.6}], "trapped_electrons": {"of_the_highest_filled_level": "In with 4 O has 24% (and gains 0.71 e), In with 4 O has 14% (and gains 0.34 e)", "closest_of_those_metals": "In–In at 2.80 Å, against 3.34 in the perfect film"}, "H's_wavenumbers_cm⁻¹": [3425, 1122, 708], "film's_change": {"furthest_move": "O by 1.99 Å", "move_over_0.5_Å": "3 O", "bonds_broken": "3 In–O", "bonds_made": "3 In–O"}, "atoms_within_3.5_Å_xyz": "H 0.00 0.00 0.00; O 0.21 0.68 0.68; O -0.81 -1.56 -0.40; O 1.72 0.81 -1.65; In 1.84 -0.37 1.69; O -1.82 1.56 -1.12; In -1.61 1.90 0.99; In -2.11 -0.53 -1.69; In -1.68 -1.61 1.53; O 2.29 -1.62 0.10; In 1.67 2.41 -0.20; O 0.26 -1.61 2.57; In 0.65 -3.01 -0.84; O -2.48 0.27 2.04; O 2.45 1.66 1.73; O 0.03 3.30 1.11", "formation_energy_eV": {"r²SCAN": 0.59, "HSE06": 0.33, "DD-PBE0": -0.02, "HISS": -0.07, "HSE06, relaxed": 0.31}, "notes": ["The film doesn't go back once this form is undone, but in r²SCAN stays 1.14 eV over where it began, which could hide a gain of its own."]}], "that_level_with_the_lower_of_H⁻_and_a_hydroxyl_beside_two_trapped_electrons_eV": {"r²SCAN": 0.96, "HSE06": 0.78, "DD-PBE0": 0.45, "HISS": 0.44, "HSE06, relaxed": 0.74}, "methods_agree_on_that_one's_sign": true, "notes": ["The defect was undone at 41 minima of charge +1, and the film gained under 0.05 eV at each."], "run_times": ["rough r²SCAN relaxations of a search, in our DFT code, 61 runs (181 atoms): 253 to 712 s each on 8 vCPUs (AMD EPYC, Intel Xeon).", "r²SCAN single points at the search's sites, with the search for lower states, in our DFT code, 5 runs (181 atoms): 35 to 106 s each on one H200.", "rough r²SCAN relaxations of a search, in our DFT code, 24 runs (180 to 181 atoms): 18 to 58 s each on one H200.", "r²SCAN relaxation and single point, in our DFT code, 7 runs (180 to 181 atoms): 12 to 18 s each on one H200.", "single points in HSE06, DD-PBE0, HISS, with the search for lower states, in our DFT code, 17 runs (180 to 181 atoms): 38 to 71 s each on one H200.", "HSE06 relaxation and single point, in our DFT code, 7 runs (180 to 181 atoms): 21 to 41 s each on one H200.", "single points in r²SCAN, HSE06, DD-PBE0, HISS, with the search for lower states, in our DFT code (180 atoms): 141 s on one H200.", "single points in HSE06, with the search for lower states, in our DFT code (180 atoms): 38 s on one H200.", "the whole cell's rough r²SCAN force constants, by finite differences, in our DFT code, 14 runs (181 atoms): 136 to 176 s each on one H200.", "r²SCAN saddle search and single point, in our DFT code, 10 runs (181 atoms): 13 to 18 s each on one H200.", "HSE06 saddle search and single point, in our DFT code, 10 runs (181 atoms): 29 to 78 s each on one H200.", "the molecule H₂ in each method, in our DFT code (2 atoms): 61 s on one H200.", "r²SCAN saddle search and single point, in our DFT code (181 atoms): 252 s on 8 vCPUs (AMD EPYC).", "single points in HSE06, DD-PBE0, HISS, with the search for lower states, in our DFT code, 3 runs (181 atoms): 50 to 55 s each on one H100.", "HSE06 saddle search and single point, in our DFT code (181 atoms): 73 s on one H100.", "the whole cell's rough r²SCAN force constants, by finite differences, in our DFT code (181 atoms): 176 s on one H100.", "r²SCAN force constants by finite differences, in our DFT code, 6 runs (181 atoms): 10 to 21 s each on one H200.", "rough r²SCAN relaxations of a search, in our DFT code, 104 runs (180 to 181 atoms): 164 to 4,493 s each on 4 vCPUs (AMD EPYC, Intel Xeon).", "r²SCAN relaxation and single point, in our DFT code, 3 runs (180 to 181 atoms): 272 to 362 s each on 8 vCPUs (AMD EPYC 9755, Intel Xeon).", "HSE06 relaxation and single point, in our DFT code, 2 runs (181 atoms): 23 to 39 s each on one H100.", "r²SCAN force constants by finite differences, in our DFT code, 2 runs (181 atoms): 662 to 928 s each on 8 vCPUs (AMD EPYC 9755)."]}